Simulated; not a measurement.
{"formula": "Ta4Nb3Rh", "space_group": "P4/mmm", "property": "electric field gradients and quadrupole couplings", "method": {"name": "r²SCAN", "program": "dft", "known_error": "In our tests on 74 crystals, 83 quadrupole couplings of various elements lay typically 10% from the measured ones, and within 25% four times in five, though small ones can be far off."}, "notes": ["The gradients are for atoms at rest. Vzz is the tensor's principal value of largest size. A coupling is the size of eQVzz/h, for the isotope's tabulated quadrupole moment Q (Stone, IAEA, INDC(NDS)-0833, 2021). A site's number counts its element's sites in the structure's order.", "Spin–orbit coupling is left out, which can move the gradients at and beside Ta. In our tests it moved some heavy elements' by next to nothing, and Bi's in Bi₂Se₃ by over half."], "caution": "Some of these results are doubtful; see the notes after them.", "values": {"sites": {"Ta1": {"Vzz_1e21_V_per_m2": 2.12, "asymmetry": 0.0, "isotope": "181Ta", "quadrupole_coupling_size_MHz": 163, "highest_NQR_line_MHz": 34.9}, "Ta2": {"Vzz_1e21_V_per_m2": 1.74, "asymmetry": 0.0, "isotope": "181Ta", "quadrupole_coupling_size_MHz": 133, "highest_NQR_line_MHz": 28.5}, "Nb1": {"Vzz_1e21_V_per_m2": -0.27, "asymmetry": 0.0, "Vzz_axis": "along c", "isotope": "93Nb", "quadrupole_coupling_size_MHz": 2.09, "highest_NQR_line_MHz": 0.348}, "Nb2": {"Vzz_1e21_V_per_m2": 4.56, "asymmetry": 0.0, "Vzz_axis": "along c", "isotope": "93Nb", "quadrupole_coupling_size_MHz": 35.3, "highest_NQR_line_MHz": 5.88}, "Rh": {"Vzz_1e21_V_per_m2": -11.5, "asymmetry": 0.0}}}, "structure": {"cell": {"a": 3.27, "c": 13.046}, "sites": [["Ta", "2g", 0, 0, 0.13], ["Ta", "2g", 0, 0, 0.3807], ["Nb", "1c", 0.5, 0.5, 0], ["Nb", "2h", 0.5, 0.5, 0.2547], ["Rh", "1d", 0.5, 0.5, 0.5]], "relaxed_in": "r²SCAN", "starting_structure": "a calculated one from the Alexandria database"}, "ground_state": {"method": "r²SCAN", "program": "dft", "energy_above_hull_meV_per_atom": 56, "magnetic_order": "none"}, "notes_on_the_results": {"notes": ["At Nb1, a coarser mesh of k-points changes the gradient by 14%.", "By Löwdin's projections, Nb1's d orbitals hold 4.40 electrons, and dxy + dx²−y² − (dxz + dyz)/2 − dz² is −0.01, with z along the axis of Vzz; Nb2's d orbitals hold 4.46 electrons, and dxy + dx²−y² − (dxz + dyz)/2 − dz² is +0.01, with z along the axis of Vzz. These counts move charge from anions to cations, so they compare only between sites with like neighbours, and to about 0.03 electron. A positive imbalance makes Vzz more positive, but uneven p orbitals, which aren't counted, often outweigh it.", "At Ta1, Ta2 and Rh, a coarser mesh of k-points may change the gradient by up to a quarter, or by 0.04 × 10²¹ V/m² where it is small."]}, "run_times": {"this_property": ["r²SCAN single point with electric field gradients (8 atoms, 2,888 k-points): 14 s on 16 vCPUs (AMD EPYC).", "r²SCAN single point with electric field gradients (8 atoms, 1,350 k-points): 27 s on 4 vCPUs (AMD EPYC).", "r²SCAN single point (8 atoms, 676 k-points): 19 s on 4 vCPUs (AMD EPYC).", "Together these used 6.8 vCPU-minutes."]}}